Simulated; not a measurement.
{"formula": "Sr4Sn4O11", "space_group": "P1", "property": "Bader charges", "method": {"name": "r²SCAN, with Bader's analysis of the density", "program": "our DFT code", "known_error": "In our tests on over 100 crystals, our DFT code's and VASP's mean charges of an element differed by 0.01 e in the median, and by about 0.3 e at most, in perchlorates, where our DFT code's match a calculation with all the electrons."}, "notes": ["Sites are numbered by element in the order of the structure's list, and are given only where an element's atoms differ by 0.05 e or more.", "A Bader charge is not an oxidation state: in a salt it's usually smaller, and in an alloy it also counts how the atoms share the space.", "Our own script averages the atoms' charges, and gives any maximum of the density on a bond between two like atoms of a non-metal or metalloid to those atoms.", "The values leave out spin–orbit coupling.", "The remaining notes are on the crystal's structure and ground state.", "The gap of an oxide of Zn, Cd, In or tetravalent Sn in r²SCAN is often half the real one."], "values": {"mean_charges_e": {"Sr": 1.61, "Sn": 2.23, "O": -1.4}, "charges_of_unlike_sites_e": {"Sn1": 2.56, "Sn2": 2.32, "Sn3": 1.49, "Sn4": 2.56}, "mean_basin_volumes_Å3": {"Sr": 16.5, "Sn": 12.6, "O": 13.9}}, "structure": {"cell": {"a": 5.747, "b": 5.7, "c": 8.214, "alpha": 89.32, "beta": 90.28, "gamma": 88.17}, "sites": [["Sr", "1a", 0, 0, 0], ["Sr", "1a", 0.005, 0.0402, 0.4917], ["Sr", "1a", 0.5056, 0.5621, 0.4919], ["Sr", "1a", 0.5125, 0.5194, 0.0011], ["Sn", "1a", 0.0113, 0.5227, 0.246], ["Sn", "1a", -0.0056, 0.5351, 0.747], ["Sn", "1a", 0.491, 0.0545, 0.7406], ["Sn", "1a", 0.5094, 0.0286, 0.2449], ["O", "1a", 0.0768, 0.531, -0.0051], ["O", "1a", 0.2262, 0.8054, 0.2761], ["O", "1a", 0.2371, 0.7741, 0.7084], ["O", "1a", 0.2952, 0.3114, 0.2906], ["O", "1a", 0.4427, 0.0465, 0.0028], ["O", "1a", 0.5812, -0.0035, 0.4863], ["O", "1a", 0.7291, 0.7407, 0.2074], ["O", "1a", 0.7179, 0.758, 0.7822], ["O", "1a", 0.8205, 0.2385, 0.7722], ["O", "1a", 0.7966, 0.2431, 0.2139], ["O", "1a", 0.9478, 0.5096, 0.4964]], "relaxed_in": "r²SCAN", "starting_structure": "a calculated one from the Open Quantum Materials Database"}, "ground_state": {"method": "r²SCAN", "program": "our DFT code", "energy_above_hull_meV_per_atom": 76, "magnetic_order": "none"}, "run_times": {"this_property": ["Our DFT code, r²SCAN single point with Bader charges (19 atoms, 150 k-points): 23 s on 16 vCPUs (AMD EPYC)."]}}